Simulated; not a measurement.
{"formula": "Na2LiBi", "space_group": "P6_3/mmc", "property": "refractive index and optical absorption", "method": {"name": "r²SCAN+rVV10 by independent particles, moved to HSE06's gap, without excitons, local fields, phonons or spin–orbit coupling", "program": "dft", "known_error": "In our test on PbTe, whose gap spin–orbit coupling nearly closes, this method falsely made it a solar cell of 28% efficiency."}, "notes": ["If p, d or f levels of Bi form a band edge, spin–orbit coupling mixes them, which can shrink the spread between polarisations.", "The onsets share the error of HSE06's gap. In our tests on 56 compounds of Tl, Pb or Bi, HSE06 without spin–orbit coupling missed the measured gap by 0.5 eV on average, and was usually too wide.", "The remaining notes are on the crystal's structure and ground state.", "Without spin–orbit coupling, the gap in r²SCAN+rVV10 of a compound of Pb, Bi or Po can be far wider than the real one, as it is in PbTe and Bi₂Te₃.", "With spin–orbit coupling a gap in r²SCAN+rVV10 is usually too narrow, so it needn't be nearer the real one than the gap without."], "caution": "Some of these results are doubtful; see the notes after them.", "values": {"refractive_index_at_long_wavelengths": 3.01, "electronic_permittivity": 9.08, "refractive_index_at_589_nm": 3.83, "refractive_index_at_589_nm_by_polarisation": {"across c": 3.73, "along c": 4.04}, "birefringence_at_long_wavelengths": 0.074, "birefringence_at_589_nm": 0.31, "abbe_number": null, "onset_of_direct_absorption_at_1_per_μm_eV": 0.65, "onset_above_band_gap_eV": 0.12, "onset_of_direct_absorption_at_10_per_μm_eV": 2.16, "direct_absorption_at_589_nm_per_μm": 8.4, "efficiency_of_an_ideal_solar_cell_0.5_μm_thick_by_direct_absorption_percent": 14.6}, "structure": {"cell": {"a": 5.052, "c": 9.711}, "sites": [["Na", "4f", "1/3", "2/3", 0.586], ["Li", "2b", 0, 0, 0.25], ["Bi", "2c", "1/3", "2/3", 0.25]], "relaxed_in": "r²SCAN+rVV10", "starting_structure": "a calculated one, made by putting other elements into a structure from the Materials Project or the Crystallography Open Database and relaxing it with the learned potential PET-OMat"}, "ground_state": {"method": "r²SCAN+rVV10", "program": "dft", "energy_above_hull_meV_per_atom": 1, "magnetic_order": "none"}, "notes_on_the_results": {"notes": ["Spin–orbit coupling takes much of HSE06's gap, so this spectrum, which lacks it, may be far from the real one.", "Every transition is moved up by 0.01 eV, which makes the least direct gap 0.53 eV, as in HSE06. That is also its band gap.", "The transition across r²SCAN+rVV10's least direct gap, at Γ, is allowed: its Kane energy 2|p|²/m is 4.68 eV, as a mean over polarisations (7.0 across c and 0.00 along c). That is summed over the 2 transitions within about 0.03 eV of the lowest.", "Some polarisation reaches 1 per μm at 0.59 eV, and at 1.20 eV all of them do, a spread of 0.61 eV. By axis, it is first reached at 0.59 eV across c and 1.20 eV along c.", "Up to 8 eV, the mean ε₂, smoothed by 0.1 eV, has peaks of 14 at 2.6 eV and 12 at 4.2 eV.", "Light of 589 nm lies above the direct gap, so the index there is the real part of a complex one, which we haven't tested and which can change fast with the wavelength. The mean index rises by 0.2931 from 656 to 486 nm, for an Abbe number of 9.7, which doesn't count, since the crystal absorbs at or near those wavelengths.", "Sunlight (AM1.5G) offers 65.6 mA/cm² above the band gap of 0.53 eV, of which a film 500 nm thick on a mirror, with no reflection at its front, absorbs 58.9. With only the radiative loss of a perfect absorber with that gap, a film's efficiency would be 14.6%.", "Spin–orbit coupling, which is left out, leaves little or no band gap, and may move the onsets too. The absorption at 589 nm could then be much stronger. A solar cell's efficiency could be far from this one."]}, "run_times": {"this_property": ["HSE06 single point with band energies (8 atoms, 81 k-points, bands at 1 k-point): 10 s on 16 vCPUs (Intel Xeon).", "r²SCAN+rVV10 single point with independent-particle optics (8 atoms, 196 k-points, 75 bands, k·p interpolation between the k-points): 44 s on 4 vCPUs (Intel Xeon).", "r²SCAN+rVV10 single point with independent-particle optics (8 atoms, 196 k-points, 1 k-point for the optics, 13 empty bands): 7 s on 4 vCPUs (AMD EPYC).", "Together these used 6.1 vCPU-minutes."]}}